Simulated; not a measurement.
{"film": "borosilicate glass with four B to 15 Si", "guest": "Hf", "method": "Plane-wave PAW DFT in our DFT code, at Γ, in fixed periodic cells with one added atom of the guest. Many starts were proposed by a learned potential, and r²SCAN found every structure here, with a cutoff of 330 eV, coarse grids and a held total spin. Energies are single points at those structures, with a free spin and the program's search for lower electronic states, in r²SCAN, r²SCAN+rVV10 and PBEsol at 570 eV, and in HSE06 and DD-PBE0 at 510 eV. (The cutoffs are smooth, and the program's warnings quote their upper ends, 10% higher.) Another method may prefer another site, spin or path than r²SCAN's. DD-PBE0 is PBE0 with 1/ε∞ of exact exchange, here 0.47. A full shell with a wide gap was tested for a magnetic state only in r²SCAN. There is no spin–orbit coupling, and no thermal or zero-point term. A cell's highest filled and lowest empty Kohn–Sham levels are given where they lie at the guest, shifted for its images, which can put them outside the gap.", "cells": "The film is modelled by 5 periodic cells, with no surface, which were chosen from 12 for a low energy and a wide gap. Each was built from chosen groups, with no dangling bond, by Wooten, Winer and Weaire's bond switching on our own rough springs, at a chosen 2.12 g/cm³, so its chemistry is assumed, and a deposited film has more defects. The learned potential PET-MAD-S 1.6 then relaxed each, with or without a brief anneal, and kept whichever of 40 or more local disturbances lowered it, and r²SCAN+rVV10 relaxed it to zero stress. This record uses 2 of them.", "check_against_measurements": "We found no measured energy of solution or charge level to check these against. Ten ions' bonds in silica, two silicate glasses and As₂Se₃ were a mean of 3.7% from those in X-ray absorption, and mostly too long, which missed our mark of 3%. The measured ions have compensating charges nearby, which these lack, and six are in a glass of another composition.", "known_errors": "Cells scatter by a median 0.14 eV, and in 10 trials another seed's first search moved the stablest energy by a mean of 0.15 eV (each about 6% of a typical one), and at worst by 0.65 eV. In cells four times as large, 9 energies at charge +1 moved by a mean of 0.02 eV (about 1%), 16 at +2 by 0.10 eV (2%), and 10 at higher charges by 0.25 eV (5%), and at worst by 0.53 eV. About a tenth of charged sites have a potential that is centred away from the guest, and can be further off. VASP's r²SCAN, at the same structures, differed from 21 energies of solution by a mean of 0.04 eV (1.5%). A search twice as hard found a site over 0.1 eV lower for 16 of 81 charges, and ended that much higher for 3. Real films have rarer and deeper sites, and other defects, than a few small cells do, and their density may differ.", "film_alone": {"atoms_in_a_cell": {"Si": 30, "B": 8, "O": 72}, "density_g_per_cm3": 2.11, "r²SCAN_permittivity_at_Γ_as_a_median_of_three_cells": {"static": 3.62, "optical": 2.11}, "gap_at_Γ_eV": {"r²SCAN": 6.36, "r²SCAN+rVV10": 6.22, "PBEsol": 5.68, "HSE06": 7.48, "DD-PBE0": 10.54}}, "definitions": "An energy of solution is that of moving one atom from its own crystal (hcp Hf, relaxed in each semilocal method on a dense mesh), or from the vacuum, to the lowest site found in a cell. Any electrons go to or from the middle of that method's gap. A real contact sets another Fermi level, and each eV higher adds the charge × 1 eV, so a negative energy needn't mean that the metal dissolves. A charge is the whole cell's, and needn't be the guest's oxidation state. Its images are corrected by Kumagai and Oba's scheme. Charges from 0 to +3 were tried. A learned potential relaxed over 100 starts in a cell, in its voids and its bonds, and at each charge r²SCAN relaxed the lowest few and some others. The guest replaces no atom, so a slow reaction with the film could end lower. A charge has values only if r²SCAN leaves no loose electron, hole or spin in the film in at least half of the cells, though the film's own bonds may take up or give a pair of electrons. A level under 0 or over the gap lies in a band. Two of the film's atoms count as bonded up to 0.33 Å over their covalent radii's sum, unless both are Si, Ge, B or P and they share two or more N, O or C neighbours. A bond is listed as broken or made only if their distance also changes by over 0.5 Å, and a metal's contacts with metals, Si or Ge aren't listed.", "stablest_charge_at_mid-gap": {"r²SCAN": "0", "r²SCAN+rVV10": "0", "PBEsol": "0", "HSE06": "0", "DD-PBE0": "+2"}, "its_mean_energy_of_solution_eV": {"from_its_crystal": {"r²SCAN": 1.34, "r²SCAN+rVV10": 1.25, "PBEsol": 1.41}, "from_the_free_atom": {"r²SCAN": -5.02, "r²SCAN+rVV10": -5.44, "PBEsol": -5.65, "HSE06": -4.56, "DD-PBE0": -4.93}}, "references'_moments_μB": {"the_free_atom": 2.0}, "mean_charge_levels_over_the_valence_edge_eV": {"r²SCAN": {"+3/+2": 0.63, "+2/+1": 2.72, "+1/0": 2.79}, "r²SCAN+rVV10": {"+3/+2": 0.64, "+2/+1": 2.72, "+1/0": 2.79}, "PBEsol": {"+3/+2": 0.29, "+2/0": 2.41}, "HSE06": {"+3/+2": 1.49, "+2/0": 3.66}, "DD-PBE0": {"+3/+2": 3.74, "+2/0": 5.57}}, "methods_agree_on": {"the_stablest_charge": false, "the_sign_from_its_crystal": true, "the_sign_from_the_free_atom": true}, "by_charge": {"0": {"mean_from_its_crystal_eV": {"r²SCAN": 1.34, "r²SCAN+rVV10": 1.25, "PBEsol": 1.41}, "mean_from_the_free_atom_eV": {"r²SCAN": -5.02, "r²SCAN+rVV10": -5.44, "PBEsol": -5.65, "HSE06": -4.56, "DD-PBE0": -4.33}, "r²SCAN_lowest_sites": {"cell 1": {"from_its_crystal_eV": 1.49, "film's_bonds_changed": {"broken": {"Si–O": 2, "B–O": 1}, "made": {"Si–B": 1}}, "neighbours_Å": "O 1.92, O 1.95, O 1.99, O 2.39, O 2.48, Si 2.88", "guest's_Bader_charge_e": 2.56, "cell's_moment_μB": 0, "highest_filled_level": {"over_the_film's_valence_edge_eV": 2.25, "share_on_the_guest": 0.15}, "atoms_within_3.6_Å_of_the_guest_xyz": "O -0.99 -1.61 0.38; O 1.35 0.19 1.40; O -1.09 1.64 0.29; O 0.12 1.07 -2.13; O 1.83 1.55 -0.64; Si 2.69 0.69 0.59; B 1.43 1.53 -1.93; Si 2.26 -1.47 -1.04; B -0.93 2.87 0.83; Si -1.15 -3.21 0.35; O 3.39 -0.54 -0.20; O -1.75 0.80 3.03"}, "cell 2": {"from_its_crystal_eV": 1.19, "film's_bonds_changed": {"broken": {"Si–O": 3}, "made": {"Si–Si": 1}}, "neighbours_Å": "O 1.92, O 1.94, O 1.96, O 2.09, O 2.21", "cell's_moment_μB": 0, "highest_filled_level": {"over_the_film's_valence_edge_eV": 2.04, "share_on_the_guest": 0.01}, "atoms_within_3.6_Å_of_the_guest_xyz": "O 1.58 -1.05 -0.27; O -0.02 -0.51 1.87; O -1.67 -0.69 -0.75; O 0.29 2.01 0.50; O 0.28 1.21 -1.83; Si 0.20 2.91 -1.27; B 0.66 0.72 -3.06; O 1.02 -0.59 -3.09; Si 0.43 -1.47 3.06; Si -2.50 -1.29 -1.99; Si 3.11 -1.56 -0.19; Si -0.12 3.06 1.71; O -1.48 3.02 -1.13"}}}, "+1": {"mean_from_its_crystal_eV": {"r²SCAN": 1.72, "r²SCAN+rVV10": 1.57, "PBEsol": 1.91}, "mean_from_the_free_atom_eV": {"r²SCAN": -4.64, "r²SCAN+rVV10": -5.11, "PBEsol": -5.15, "HSE06": -4.44, "DD-PBE0": -4.58}, "r²SCAN_lowest_sites": {"cell 1": {"from_its_crystal_eV": 1.49, "charge_correction_in_that_eV": 0.45, "film's_bonds_changed": {"broken": {"Si–O": 2}}, "neighbours_Å": "O 1.89, O 2.00, O 2.15, O 2.35, O 2.43, O 2.44", "guest's_Bader_charge_e": 2.51, "cell's_moment_μB": 1.0, "guest's_Hirshfeld_moment_μB": 0.3, "highest_filled_level": {"over_the_film's_valence_edge_eV": 2.22, "share_on_the_guest": 0.23}, "lowest_empty_level": {"over_the_film's_valence_edge_eV": 3.92, "share_on_the_guest": 0.27}, "atoms_within_3.6_Å_of_the_guest_xyz": "O 0.21 1.18 -1.46; O 1.67 -1.03 -0.37; O -2.10 -0.27 -0.41; O -0.81 1.87 1.16; O 1.56 1.35 1.28; O 0.64 -1.46 1.84; Si -1.61 -1.88 -1.25; Si 2.13 -1.67 1.03; Si 0.60 2.62 1.65; B -3.23 0.53 -0.44; Si -0.16 1.87 -2.88; Si 3.19 0.94 1.28"}, "cell 2": {"from_its_crystal_eV": 1.96, "charge_correction_in_that_eV": 0.49, "film's_bonds_changed": {"broken": {"Si–O": 2}}, "neighbours_Å": "O 1.91, O 1.93, O 2.15, O 2.33, O 2.45, O 2.74", "guest's_Bader_charge_e": 2.46, "cell's_moment_μB": 1.0, "guest's_Hirshfeld_moment_μB": 0.33, "highest_filled_level": {"over_the_film's_valence_edge_eV": 1.83, "share_on_the_guest": 0.26}, "lowest_empty_level": {"over_the_film's_valence_edge_eV": 3.48, "share_on_the_guest": 0.29}, "atoms_within_3.6_Å_of_the_guest_xyz": "O 0.54 -1.58 0.91; O 0.42 1.31 1.35; O 0.75 -0.77 -1.87; O -2.10 -0.76 -0.63; O -1.35 1.92 -0.70; Si 2.19 0.29 -1.59; O -2.23 0.98 1.26; B -1.71 2.13 0.67; B 1.42 2.18 1.70; Si -3.03 -0.33 0.71; B -2.38 -1.28 -1.92; O 3.19 -0.79 -0.82; Si 0.11 -1.88 -2.90; O -1.43 -2.05 -2.47; Si 0.84 -2.99 1.65"}}}, "+2": {"mean_from_its_crystal_eV": {"r²SCAN": 2.18, "r²SCAN+rVV10": 1.97, "PBEsol": 2.27}, "mean_from_the_free_atom_eV": {"r²SCAN": -4.18, "r²SCAN+rVV10": -4.72, "PBEsol": -4.79, "HSE06": -4.4, "DD-PBE0": -4.93}, "r²SCAN_lowest_sites": {"cell 1": {"from_its_crystal_eV": 2.06, "charge_correction_in_that_eV": 1.75, "film's_bonds_changed": {"broken": {"Si–O": 2}}, "neighbours_Å": "O 1.88, O 1.97, O 2.16, O 2.26, O 2.27, O 2.39, O 2.49", "guest's_Bader_charge_e": 2.71, "cell's_moment_μB": 0, "highest_filled_level": {"over_the_film's_valence_edge_eV": -1.29, "share_on_the_guest": 0.0}, "lowest_empty_level": {"over_the_film's_valence_edge_eV": 3.1, "share_on_the_guest": 0.01}, "atoms_within_3.6_Å_of_the_guest_xyz": "O 0.26 1.28 -1.36; O 1.24 -1.39 -0.64; O -1.66 -1.13 -0.81; O 1.75 0.91 1.11; O -0.50 1.58 1.55; O -2.19 0.94 -0.02; O 0.64 -1.69 1.71; B -2.69 -0.19 -0.66; Si 1.91 -2.07 0.68; Si 1.02 2.21 1.80; Si -2.08 2.01 1.22; Si 0.21 1.51 -2.97; Si 3.34 0.41 0.92; Si -1.48 -2.73 -1.73"}, "cell 2": {"from_its_crystal_eV": 2.3, "charge_correction_in_that_eV": 1.83, "film's_bonds_changed": {"broken": {"Si–O": 2}}, "neighbours_Å": "O 1.88, O 1.91, O 2.17, O 2.24, O 2.28, O 2.70", "guest's_Bader_charge_e": 2.72, "cell's_moment_μB": 0, "highest_filled_level": {"over_the_film's_valence_edge_eV": -1.28, "share_on_the_guest": 0.01}, "lowest_empty_level": {"over_the_film's_valence_edge_eV": 2.77, "share_on_the_guest": 0.07}, "atoms_within_3.6_Å_of_the_guest_xyz": "O -1.41 -0.71 -1.02; O -0.04 1.82 -0.56; O -1.22 0.39 1.75; O 0.84 -0.46 2.02; O 2.27 0.14 0.22; O 0.26 -2.67 0.27; B -0.18 0.23 2.69; Si 2.49 -0.30 1.82; O 1.63 -2.05 -1.84; B 3.24 0.59 -0.74; Si -0.09 3.39 -0.07; Si -2.48 -0.64 -2.24; O -3.25 1.29 0.54"}}}, "+3": {"mean_from_its_crystal_eV": {"r²SCAN": 4.73, "r²SCAN+rVV10": 4.43, "PBEsol": 4.82}, "mean_from_the_free_atom_eV": {"r²SCAN": -1.63, "r²SCAN+rVV10": -2.25, "PBEsol": -2.24, "HSE06": -2.15, "DD-PBE0": -3.39}, "r²SCAN_lowest_sites": {"cell 1": {"from_its_crystal_eV": 5.13, "charge_correction_in_that_eV": 3.9, "film's_bonds_changed": "none", "neighbours_Å": "O 2.14, O 2.20, O 2.20, O 2.26, O 2.29, O 2.29, O 2.32", "guest's_Bader_charge_e": 2.24, "cell's_moment_μB": 1.0, "guest's_Hirshfeld_moment_μB": 0.71, "highest_filled_level": {"over_the_film's_valence_edge_eV": 0.26, "share_on_the_guest": 0.64}, "lowest_empty_level": {"over_the_film's_valence_edge_eV": 1.78, "share_on_the_guest": 0.62}, "atoms_within_3.6_Å_of_the_guest_xyz": "O 0.26 0.03 -2.12; O 1.55 1.26 0.92; O -0.73 -1.86 0.91; O -0.83 1.43 1.55; O -1.84 -0.83 -1.07; O 1.15 -1.96 -0.32; O -1.12 1.92 -0.67; B -1.65 2.10 0.61; B 0.20 -2.76 0.33; Si -2.32 -1.72 0.29; Si -1.31 -0.37 -2.60; Si 0.64 1.86 2.19; O 2.66 0.85 -1.31; Si 1.92 0.02 -2.47; Si 2.79 1.88 -0.08; B 2.05 -2.43 -1.37; O -3.19 -0.90 1.35"}, "cell 2": {"from_its_crystal_eV": 4.33, "charge_correction_in_that_eV": 3.76, "film's_bonds_changed": "none", "neighbours_Å": "O 2.18, O 2.21, O 2.24, O 2.25, O 2.33, O 2.34, O 2.49, O 2.51", "guest's_Bader_charge_e": 2.23, "cell's_moment_μB": 1.0, "guest's_Hirshfeld_moment_μB": 0.74, "highest_filled_level": {"over_the_film's_valence_edge_eV": 0.51, "share_on_the_guest": 0.67}, "lowest_empty_level": {"over_the_film's_valence_edge_eV": 2.68, "share_on_the_guest": 0.57}, "atoms_within_3.6_Å_of_the_guest_xyz": "O 1.01 -0.91 1.71; O 0.10 1.02 -1.96; O -0.93 2.02 -0.25; O -1.14 -1.65 1.01; O -1.76 -0.90 -1.24; O 0.59 -1.62 -1.58; O 1.90 1.26 1.00; O -1.10 1.14 1.95; B -0.95 1.91 -1.64; Si -0.28 -1.68 2.43; Si -2.52 -1.59 0.10; Si -0.90 -1.82 -2.35; Si 2.30 0.09 2.11; Si -1.59 2.54 1.21; Si 1.66 1.41 -2.44; O 2.46 0.02 -2.37; O 2.15 2.44 -1.33; Si 2.06 -1.55 -2.45; B -1.36 0.63 3.24"}}}}, "doubts": ["Some of these results are doubtful; see the notes after them."], "notes_on_the_results": {"doubts": ["No lower charge than the stablest was tried."]}, "run_times": ["the guest's starting places, by geometry alone, 2 runs: 10 s each on 4 vCPUs (AMD EPYC 9755).", "relaxations with a learned potential, and not DFT, 16 runs (111 atoms): 7 to 62 s each on one shared H100.", "relaxations at each charge, in r²SCAN at the searches' cutoff, in our DFT code, 2 runs (111 atoms): 213 to 230 s each on one H100.", "single points in r²SCAN, then r²SCAN+rVV10, then PBEsol, with the search for lower states, in our DFT code, 10 runs (110 to 111 atoms): 58 to 338 s each on 8 vCPUs (AMD EPYC, AMD EPYC 9755).", "single points in HSE06, then DD-PBE0, with the search for lower states, in our DFT code, 2 runs (110 atoms): 16 to 19 s each on one H200.", "relaxations at each charge, in r²SCAN at the searches' cutoff, in our DFT code, 2 runs (111 atoms): 1,032 to 1,113 s each on 4 vCPUs (AMD EPYC 9755).", "relaxations of the film with the guest taken out, in r²SCAN at the searches' cutoff, in our DFT code, 2 runs (110 atoms): 892 to 1,104 s each on 4 vCPUs (AMD EPYC 9755).", "single points in HSE06, then DD-PBE0, with the search for lower states, in our DFT code, 8 runs (111 atoms): 29 to 42 s each on one H100.", "single points in r²SCAN, with the search for lower states, in our DFT code (110 atoms): 146 s on 8 vCPUs (AMD EPYC 9755).", "the free atom in r²SCAN, in our DFT code (1 atoms): 132 s on 8 vCPUs (AMD EPYC).", "the free atom in r²SCAN+rVV10, in our DFT code (1 atoms): 177 s on 8 vCPUs (AMD EPYC).", "the free atom in PBEsol, in our DFT code (1 atoms): 54 s on 8 vCPUs (AMD EPYC).", "the free atom in HSE06, in our DFT code (1 atoms): 108 s on 8 vCPUs (AMD EPYC).", "the free atom in DD-PBE0, in our DFT code (1 atoms): 242 s on 8 vCPUs (AMD EPYC 9755).", "the guest's own crystal, relaxed in r²SCAN, in our DFT code (2 atoms): 23 s on 8 vCPUs (AMD EPYC).", "the guest's own crystal, relaxed in r²SCAN+rVV10, in our DFT code (2 atoms): 26 s on 8 vCPUs (AMD EPYC).", "the guest's own crystal, relaxed in PBEsol, in our DFT code (2 atoms): 13 s on 8 vCPUs (AMD EPYC)."]}